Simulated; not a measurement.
{"material": "amorphous Zr₂₃Si₂₁Te₅₆ oxide", "family": "optical oxide films and glasses", "design": {"base": "Te", "second": "Si", "second_percent": 21, "third": "Zr", "third_percent": 23, "fourth": null, "fourth_percent": 0}, "nominal_atomic_percent": {"O": 66.67, "Si": 7.0, "Te": 18.67, "Zr": 7.67}, "method": "The learned potential PET-MAD-S 1.6 cooled 6 melts of about 100 atoms (starting temperature 3000 to 3500 K) at 66 to 76 K/ps, with its pressure corrected to DFT's, to 45% of their starting temperature, and then to 300 K in a few ps. r²SCAN+rVV10 then relaxed each glass's atoms and volume at 0 K. Springs kept the hot anions from pairing. So fast a quench leaves more disorder than a real glass has, and the composition may really crystallise or unmix. VASP then calculated the cells in r²SCAN+rVV10 at one k-point, without spin. A cell counts as relaxed if no force is over 0.15 eV/Å. A learned potential proposes how the ions follow a strain or a field, and directions in which it slides are pinned. That can leave one cell's modulus a fifth too high. The moduli are Voigt's averages, an upper bound. Neighbours are counted within 1.32 times the cation's usual distance to its three nearest anions, and their means are over the cations. The mean bond length averages each kind of bond's median. The formation energy is from the elements' crystals and molecules, whose runs had their own cutoff and k-meshes, with no correction. The electrons' responses are plain r²SCAN's. The spectrum is of independent electrons on a finer mesh, with the empty bands raised by HSE06's shift. Tauc's line is fitted where α is 30,000 to 200,000 per cm, and no gap is given where it ends well below the cells' lowest transitions. The index is at 633 nm, from ε∞ in a finite field, with that spectrum's dispersion.", "check_against_measurements": {"summary": "Against measurements on dense films and bulk glasses of oxides and oxynitrides, this method's mean error, and its root-mean-square error in a change, were: density 1% low and 5% (45 cases); Young's modulus 18% low and 21% (29 cases); index 1% high and 3% (34 cases); dielectric constant κ 3% low and 37% (76 cases); Tauc gap 13% low and 23% (31 cases, and 1 with no value). Over amorphous materials of all sorts, they were 1% high and 2% for 50 bond lengths, and 1% high and 13% for 53 coordination numbers. No formation energy or thermal conductivity was compared.", "properties": {"density": {"bar": "met", "least_change_taken_as_resolved": "12%"}, "Young's modulus": {"bar": "missed, with an error in a change of 21% (23% among films), against a bar of 11% and 64% for predicting no change", "least_change_taken_as_resolved": "26%"}, "refractive index": {"bar": "missed, with an error in a change of 4.1% among films, against a bar of 3.5% and 19% for predicting no change", "least_change_taken_as_resolved": "7%"}, "dielectric constant κ": {"bar": "missed, with an error in a change of 37% (45% among films), against a bar of 15% and 90% for predicting no change", "least_change_taken_as_resolved": "57%"}, "Tauc gap": {"bar": "missed, with an error in a change of 23%, against a bar of 9% and 39% for predicting no change", "least_change_taken_as_resolved": "26%"}, "mean bond length": {"bar": "missed, with an error in a change of 2.7% among films, against a bar of 2% and 22% for predicting no change", "least_change_taken_as_resolved": "4%"}, "mean coordination number": {"bar": "missed, with an error in a change of 13% (15% among films), against a bar of 10% and 69% for predicting no change", "least_change_taken_as_resolved": "17%"}}}, "density_g_per_cm3": {"mean": 4.879, "standard_error": 0.064, "cells": 6}, "youngs_modulus_gpa": {"mean": 63.272, "standard_error": 3.213, "cells": 6}, "refractive_index": {"mean": 2.033, "standard_error": 0.018, "cells": 4}, "static_dielectric_constant": {"mean": 15.803, "standard_error": 1.219, "cells": 4}, "tauc_gap_ev": {"mean": 3.836, "standard_error": 0.049, "cells": 4}, "mean_coordination": {"mean": 4.537, "standard_error": 0.028, "cells": 6}, "mean_bond_length_angstrom": {"mean": 1.946, "standard_error": 0.005, "cells": 6}, "formation_energy_ev_per_atom": {"mean": -2.064, "standard_error": 0.011, "cells": 6}, "reuss_lower_bound_on_youngs_modulus_gpa": 48.2, "neighbours": {"O": {"Si": {"number": 0.42, "median_distance_angstrom": 1.629}, "Te": {"number": 1.112, "median_distance_angstrom": 1.947}, "Zr": {"number": 0.736, "median_distance_angstrom": 2.125}}, "Si": {"O": {"number": 4.024, "median_distance_angstrom": 1.629}}, "Te": {"O": {"number": 3.956, "median_distance_angstrom": 1.947}}, "Zr": {"O": {"number": 6.435, "median_distance_angstrom": 2.125}}}, "spectrum": {"note": "Near and below the gap it includes the defect states that so fast a quench leaves.", "photon_energy_ev": [2.8, 3.3, 3.8, 4.3, 4.8, 5.3, 5.8, 6.3, 6.8], "epsilon_2": [0.0, 0.0, 0.0, 0.251, 1.044, 1.99, 3.375, 4.13, 4.691]}, "notes_on_the_results": {"remarks": ["HSE06's highest filled and lowest empty levels at Γ, which may be a defect's, lie 4.01, 4.05, 4.14, 4.03 eV apart in the cells. It puts the six levels on each side of the gap 0.92 eV further apart, on average, than r²SCAN does.", "Tauc's line is fitted to the cells' mean r²SCAN spectrum of independent electrons, raised by that much, where α is 30,000 to 200,000 cm⁻¹. α first reaches 10,000 cm⁻¹ at 4.20 eV and 100,000 cm⁻¹ at 4.80 eV.", "The cells' own indices are 2.011, 2.035, 2.003, 2.082, and those cells' mean density is 4.923 g/cm³."]}, "run_times": ["melt and quench on the learned potential PET-MAD-S 1.6 (with VASP's single points, to correct its pressure), 6 runs (99 to 102 atoms): 3,702 to 7,761 s each on 4 vCPUs (AMD EPYC, Intel Xeon).", "r²SCAN+rVV10 relaxation in VASP, 6 runs (99 to 102 atoms): 345 to 1,336 s each on 16 vCPUs (AMD EPYC, Intel Xeon).", "r²SCAN response to a field in VASP, 4 runs (99 to 102 atoms): 1,117 to 4,078 s each on 16 vCPUs (AMD EPYC, Intel Xeon).", "r²SCAN+rVV10 force constants in VASP, 4 runs (99 to 102 atoms): 553 to 764 s each on 16 vCPUs (AMD EPYC).", "r²SCAN+rVV10 elastic constants in VASP, 6 runs (99 to 102 atoms): 721 to 3,589 s each on 16 vCPUs (AMD EPYC, Intel Xeon).", "HSE06 levels in VASP, 4 runs (99 to 102 atoms): 122 to 266 s each on 16 vCPUs (AMD EPYC, Intel Xeon).", "r²SCAN optical spectrum in VASP, 4 runs (99 to 102 atoms): 492 to 779 s each on 16 vCPUs (AMD EPYC, Intel Xeon)."]}